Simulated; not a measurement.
{"formula": "Ca6Ge2N", "space_group": "Fm-3m", "property": "orbital make-up of the electronic states", "method": {"name": "r²SCAN, with Löwdin's projections of the states", "program": "our DFT code", "known_error": "In our tests on 61 crystals, our DFT code and VASP agreed within 0.05 eV on a centre and 1 point on a share nine times in ten, but another choice of orbitals often changes a share by 10 to 60% of itself, and typically moves a centre by 0.1 eV, or by 0.3 for an early metal's d and 0.7 for a metal's p."}, "notes": ["Our DFT code projects the states on free atoms' orbitals, made orthogonal by Löwdin's method, and our own script averages over energy, so counts and shares are approximate.", "A shell's centre is the mean energy of the middle 80% of its filled states, over all its element's atoms, and its marks are the means around their 10% and 90% points. Its count includes its share of the bonds, so a formally empty shell has one too.", "What a shell has below the lowest energy that is counted, as in the 2s bands of N, O and F, is left out, so its count can be short.", "Energies are from the valence-band top, and states are counted down to −12 eV, or −17 for Ge 4s. A shell may have gaps between its marks, so its centre is a mean and needn't be a level. Weight in a distant band can pull a mark far out, and the centre too.", "The shares of the highest filled and the lowest empty state are means over any states that are degenerate with them. Those within 0.3 eV can differ, since a flatter band nearby can outweigh that state.", "The rest of the states lies in shells that aren't named, such as most elements' outer s, or in no orbital, as between the atoms. At the lowest empty state it is so large that the named shells are a poor description. Most metals' empty p shells aren't projected on, so their neighbours' counts and shares take in part of that weight.", "The empty d shell of Ca is projected on for the shares, and not for the counts.", "The d shell of Ca is wide enough to take in part of the neighbours' states, so its weight in the filled states can be too high.", "The remaining notes are on the crystal's structure and ground state.", "r²SCAN can choose the wrong magnetic order, or give one to a crystal that really has none."], "structure": {"cell": {"a": 9.628}, "sites": [["Ca", "24e", 0.241, 0, 0], ["Ge", "8c", 0.25, 0.25, 0.25], ["N", "4a", 0, 0, 0]], "relaxed_in": "r²SCAN", "starting_structure": "a calculated one from the Alexandria database"}, "values": {"filled_shells": {"Ge 4s": {"electrons_per_atom": 1.7, "centre_eV": -7.37, "lower_mark_eV": -7.6, "upper_mark_eV": -6.1}, "Ge 4p": {"electrons_per_atom": 4.4, "centre_eV": -1.11, "lower_mark_eV": -2.3, "upper_mark_eV": -0.4}, "N 2p": {"electrons_per_atom": 4.9, "centre_eV": -2.82, "lower_mark_eV": -3.2, "upper_mark_eV": -1.7}}, "shares_within_0.3_eV_of_the_valence_band_top_percent": {"Ge 4p": 68, "Ca 3d": 25, "the rest": 7}, "shares_within_0.3_eV_of_the_conduction_band_bottom_percent": {"Ca 3d": 51, "Ge 4p": 7, "N 2p": 3, "Ge 4s": 1, "the rest": 38}, "shares_of_the_highest_filled_state_percent": {"Ge 4p": 82, "Ca 3d": 8, "N 2p": 1, "the rest": 10}, "shares_of_the_lowest_empty_state_percent": {"Ca 3d": 45, "Ge 4s": 5, "Ge 4p": 5, "N 2p": 4, "the rest": 40}}, "ground_state": {"method": "r²SCAN", "program": "our DFT code", "energy_above_hull_meV_per_atom": 29, "magnetic_order": "antiferromagnetic", "kind_of_order_is_decided_in_this_method": false}, "notes_on_the_results": {"notes": ["The remaining notes are on the crystal's structure and ground state.", "The crystal lies 29 meV per atom above another structure of this formula, one from Alexandria in space group P2_1/c.", "The magnetic order is undecided, since the lowest states are too close to rank with confidence. Each spin is spread over several atoms or lies between them. The spin density's absolute value adds up to 0.95 μB per formula unit, and the moments within atomic spheres, without their signs, to 0.14. The state that counts as parallel spins has a net moment of 1.00 μB per formula unit."]}, "run_times": {"this_property": ["Our DFT code, r²SCAN single point with density of states, 2 runs (18 atoms, 6×6×6 k-mesh, 10×10×10 k-mesh for the density of states, spin-polarised): 1.8 to 2.6 min each on 16 vCPUs (Intel Xeon).", "Of these, the runs added for the analysis of the shells (methods run: r²SCAN) used 42 vCPU-minutes.", "Of these, the runs added for the analysis of the band edges (methods run: r²SCAN) used 28 vCPU-minutes.", "A calculation may also rest on runs that weren't added for it."]}}